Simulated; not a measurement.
{"formula": "Cu2UO2(PO4)2", "space_group": "C2/m", "property": "Bader charges", "method": {"name": "r²SCAN+U (U = 3 eV on Cu), with Bader's analysis of the density", "program": "our DFT code", "known_error": "In our tests on over 100 crystals, our DFT code's and VASP's mean charges of an element differed by 0.01 e in the median, and by about 0.3 e at most, in perchlorates, where our DFT code's match a calculation with all the electrons."}, "notes": ["Sites are numbered by element in the order of the structure's list, and are given only where an element's atoms differ by 0.05 e or more.", "A Bader charge is not an oxidation state: in a salt it's usually smaller, and in an alloy it also counts how the atoms share the space.", "Our own script averages the atoms' charges, and gives any maximum of the density on a bond between two like atoms of a non-metal or metalloid to those atoms.", "The values leave out spin–orbit coupling.", "The remaining notes are on the crystal's structure and ground state.", "In our tests on ten oxides and oxychlorides of divalent Cu, the gap in r²SCAN with a U missed measured ones by 0.4 eV on average, and was from 1.0 too narrow to 0.4 too wide.", "With spin–orbit coupling a gap in r²SCAN+U is usually too narrow, so it needn't be nearer the real one than the gap without.", "r²SCAN+U can choose the wrong magnetic order, or give one to a crystal that really has none."], "values": {"mean_charges_e": {"Cu": 1.34, "U": 3.15, "P": 3.89, "O": -1.36}, "charges_of_unlike_sites_e": {"O1": -0.96, "O2": -1.44, "O3": -1.44, "O4": -1.48}, "mean_basin_volumes_Å3": {"Cu": 10.0, "U": 14.9, "P": 2.8, "O": 15.3}}, "structure": {"cell": {"a": 14.134, "b": 5.755, "c": 5.052, "beta": 108.09}, "sites": [["Cu", "4e", 0.25, 0.25, 0], ["U", "2c", 0, 0, 0.5], ["P", "4i", 0.3515, 0, 0.5856], ["O", "4i", 0.0958, 0, 0.8352], ["O", "4i", 0.2804, 0, 0.2792], ["O", "4i", 0.2862, 0, 0.783], ["O", "8j", 0.0859, 0.281, 0.3627]], "relaxed_in": "r²SCAN+U (U = 3 eV on Cu)", "starting_structure": "a calculated one from the Materials Project"}, "ground_state": {"method": "r²SCAN+U", "program": "our DFT code", "energy_above_hull_meV_per_atom": 0, "magnetic_order": "antiferromagnetic"}, "run_times": {"this_property": ["Our DFT code, r²SCAN+U single point with Bader charges (30 atoms, 128 k-points, spin-polarised): 2.7 min on 16 vCPUs (AMD EPYC)."]}}